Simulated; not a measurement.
{"material": "amorphous SiO₂/largely crystalline HfO₂ with an oxide layer of 75% P and 25% Ge", "family": "dipole layers between amorphous silica and largely crystalline hafnia", "design": {"dopant": "P", "codopant": "Ge", "share": 25}, "added_cations_1e14_per_cm2": {"Ge": 1.81, "P": 5.44}, "method": "Learned potentials made this structure. NEP89 quenched the two films, and PET-MAD relaxed them, and then, with every mass set to 25 u, melted the middle of the stack at 5000 K, held it at 3200 K for 4.5 ps, cooled it to 1400 K in 9 ps and then to 100 K, and relaxed it. r²SCAN at 500 eV (PAW, Γ point, dipole correction) then relaxed it for up to 12 steps, towards 0.12 eV/Å. Atoms tagged 0 stayed where the potentials put them, and those tagged 2 moved as one body. The undoped stacks' and crystalline oxides' values were calculated beforehand in the DFT code, with the same PAW files. A threshold shift is the vacuum step of a blank, which is the same stack with a layer of HfO₂, less this stack's. In trials with P alone, no chain of bonds joined the silica to the hafnia in 3 of 16 cells. The shift of such a cell is that of two separate faces with the oxide between them, and not of a bonded gate stack.", "check_against_measurements": "This method missed its check: for six elements, differences between mean shifts were 0.32 V off, where 0.25 was allowed and predicting no change gives 0.44. That supports a large change's direction, and not its size. The other quantities are unchecked. No measured shift was compared for Ge. No measured shift was compared for P.", "limits": "There is no silicon channel, gate metal or fixed charge, and the layer was put at the interface by hand. The potentials have no explicit long-range electrostatics. PET-MAD's energies favour large dipoles more than r²SCAN's do, so it probably exaggerates differences between layers. The slab's free faces can set its gap. The melt's height is fixed by an assumed volume for each oxide, which the added thickness mostly repeats.", "note": "This is one small glass. Its step scatters from glass to glass by 0.6 to 1.2 V, depending on the layer, so only the mean of many is a prediction. A state's shares are as the DFT code divides it among the atoms, and another division would give other shares.", "zero_of_the_shifts": "The blank only adds HfO₂ to HfO₂, which should shift nothing, yet its vacuum step lies 0.26 ± 0.05 V from that of the stack with no layer, for an unknown cause. So the zero of these shifts is unsure by about that much, and those from the blank were mostly more negative than the measured ones. This layer's mean shift is negative from the blank and positive from the stack with no layer, so the calculation doesn't show which way it moves a threshold.", "threshold_shift_of_all_cells_V": {"mean": -0.185, "standard_error": 0.107, "cells": 119, "mean_from_the_stack_with_no_layer": 0.08}, "r2SCAN": {"vacuum_step_hafnia_less_silica_eV": -1.217, "slab_gap_eV": 3.67, "highest_filled_state_shares": {"Si": 0.0, "O": 0.96, "Hf": 0.04, "P": 0.0, "Ge": 0.0}, "lowest_empty_state_shares": {"Si": 0.05, "O": 0.53, "Hf": 0.03, "P": 0.06, "Ge": 0.34}, "threshold_shift_V": -0.311, "largest_force_left_eV_per_angstrom": 0.108, "dopants": {"Ge": {"effective_coordination_number": 3.92, "oxygen_bond_angstrom": 1.755, "share_of_its_oxygens_on_Si": 0.14, "share_of_its_oxygens_on_Hf": 0.29}, "P": {"effective_coordination_number": 3.88, "oxygen_bond_angstrom": 1.535, "share_of_its_oxygens_on_Si": 0.05, "share_of_its_oxygens_on_Hf": 0.68}}, "Si_O_Si_bridges": 47, "oxygens_on_one_Si": 2, "O_O_bonds": 0}, "structure_from_the_learned_potentials": {"cell_angstrom": [10.5, 10.5, 30.0], "elements": "Si O O O O O O O O O Si O Si O O Si Si Si O O O O Si O O O O O Si O O Si O O O Si Si O O O O O O O O Si O Si O O Si Si Si O Si Si Si Si O O Si O O Si O O O Si O O Si O O O Hf Hf Hf O O Hf Hf O O O O Hf O O O Hf O O Hf O O O Hf O O Hf Hf Hf O Hf O O O O Hf O Hf O O O Hf Hf O O O O Hf O Hf O Hf O O O O Hf O O O O O O O Hf O O O O Hf Hf O O O O P O O O O O O O O O P Ge O P P P Ge O O O O O P", "tags": "101111111000101100001001001001001111110001001000101111111000110011000111211211111111222211121212121221211221222221112122212122121222112111211222111111111111111111111111111", "positions_angstrom": [[6.925, 4.105, 11.241], [1.604, 3.578, 8.627], [9.188, 1.645, 9.375], [10.337, 3.528, 10.649], [7.766, 5.333, 11.823], [8.067, 9.987, 10.205], [6.852, 9.931, 12.998], [6.188, 4.557, 9.863], [5.646, 9.308, 10.648], [5.848, 6.997, 8.99], [1.526, 3.075, 7.094], [8.261, 9.441, 5.363], [9.337, 2.282, 10.832], [1.726, 1.472, 7.029], [9.994, 6.628, 11.853], [0.729, 7.625, 11.633], [8.939, 3.014, 6.009], [4.393, 4.19, 7.036], [9.164, 0.213, 7.486], [5.529, 4.785, 5.978], [4.063, 0.789, 10.625], [5.599, 0.946, 6.191], [9.341, 0.075, 5.868], [0.282, 9.064, 12.278], [7.541, 5.536, 7.547], [2.897, 3.779, 6.43], [4.821, 9.28, 15.118], [0.413, 10.182, 5.606], [8.28, 0.438, 8.806], [2.118, 7.059, 12.294], [4.138, 5.215, 8.269], [7.196, 8.347, 5.995], [1.896, 5.084, 10.77], [7.653, 7.913, 11.796], [0.933, 10.453, 10.133], [0.602, 0.054, 11.729], [1.6, 9.155, 9.419], [5.719, 3.767, 12.209], [1.435, 9.415, 7.846], [3.192, 10.084, 5.958], [8.231, 4.339, 5.306], [9.923, 1.163, 11.875], [5.116, 2.912, 7.732], [6.744, 0.899, 8.521], [8.47, 6.723, 9.661], [7.1, 5.345, 5.988], [7.702, 2.66, 7.033], [7.386, 6.855, 8.491], [3.126, 8.948, 9.932], [7.171, 6.848, 5.307], [1.374, 3.684, 10.209], [5.049, 5.686, 9.524], [3.073, 1.454, 11.718], [7.857, 2.796, 11.214], [4.408, 9.925, 9.811], [8.5, 6.645, 11.281], [7.078, 9.356, 11.402], [1.708, 10.411, 6.59], [7.702, 8.119, 7.524], [9.097, 1.572, 5.217], [4.52, 3.565, 13.206], [3.864, 2.124, 12.958], [4.488, 10.1, 8.187], [6.295, 1.896, 7.33], [0.864, 7.845, 10.011], [2.001, 0.482, 12.43], [5.653, 8.899, 6.013], [4.717, 10.113, 6.578], [10.487, 3.394, 6.52], [2.284, 2.584, 10.922], [2.947, 5.755, 11.784], [4.248, 6.093, 10.865], [4.705, 6.076, 24.783], [0.826, 8.683, 19.03], [7.025, 4.448, 20.619], [6.144, 9.579, 23.256], [1.88, 2.826, 18.044], [5.231, 4.462, 19.873], [7.141, 8.982, 16.196], [10.426, 0.742, 20.491], [1.946, 7.749, 20.432], [3.965, 2.466, 18.172], [0.25, 2.598, 21.206], [2.008, 4.64, 17.078], [2.263, 6.078, 24.731], [0.894, 2.578, 23.251], [9.956, 9.578, 24.782], [5.029, 0.829, 22.965], [6.417, 6.481, 21.041], [8.525, 2.675, 17.856], [8.896, 9.719, 20.792], [10.278, 7.828, 22.968], [5.064, 7.844, 20.029], [5.03, 7.827, 22.969], [3.715, 6.535, 20.751], [10.279, 4.329, 22.967], [7.146, 0.628, 20.358], [2.263, 2.578, 24.724], [1.274, 1.759, 16.39], [8.81, 4.326, 24.36], [6.147, 2.578, 23.261], [10.395, 4.552, 20.089], [9.956, 6.077, 24.782], [8.171, 7.774, 20.766], [3.581, 9.096, 20.526], [5.029, 4.326, 22.968], [2.305, 0.825, 22.769], [8.36, 4.13, 19.233], [0.895, 6.078, 23.256], [2.264, 9.581, 24.729], [3.557, 4.325, 24.357], [7.514, 2.58, 24.738], [7.557, 4.323, 22.775], [6.644, 2.501, 21.207], [3.52, 4.398, 20.842], [0.814, 8.776, 17.096], [7.557, 0.833, 22.776], [1.716, 1.091, 19.415], [7.556, 7.827, 22.775], [4.704, 9.577, 24.78], [3.557, 0.826, 24.354], [8.798, 1.445, 19.573], [6.144, 6.076, 23.258], [0.984, 6.094, 21.144], [3.558, 7.826, 24.358], [7.514, 9.581, 24.729], [6.332, 9.248, 21.017], [2.307, 4.329, 22.77], [7.324, 10.18, 18.404], [8.809, 7.827, 24.358], [9.958, 2.576, 24.78], [10.278, 0.827, 22.964], [4.911, 8.271, 18.077], [10.031, 4.194, 13.67], [4.705, 2.575, 24.783], [10.469, 3.058, 18.505], [7.823, 3.076, 14.197], [3.075, 0.617, 20.804], [7.514, 6.079, 24.731], [3.636, 2.449, 21.216], [1.195, 9.75, 21.238], [2.307, 7.827, 22.774], [0.894, 9.578, 23.255], [8.81, 0.827, 24.359], [10.005, 1.829, 14.586], [2.652, 9.486, 16.879], [6.881, 3.069, 16.516], [5.312, 3.377, 14.661], [7.804, 8.948, 17.679], [0.333, 10.113, 15.504], [2.434, 6.675, 18.578], [9.267, 8.798, 17.368], [3.471, 4.795, 13.024], [8.918, 5.939, 20.812], [1.978, 4.078, 19.684], [6.479, 1.135, 14.96], [1.088, 6.905, 16.486], [9.378, 1.072, 16.87], [9.402, 3.35, 14.666], [4.342, 9.365, 16.863], [9.342, 3.692, 16.136], [6.615, 2.659, 15.115], [0.028, 1.043, 15.864], [1.45, 5.948, 17.657], [6.407, 9.878, 14.725], [0.145, 5.725, 18.451], [6.497, 2.023, 18.647], [5.041, 0.509, 17.167], [7.466, 7.781, 18.711], [4.908, 0.628, 19.671], [5.089, 1.477, 18.375]]}, "structure_after_r2SCAN": {"cell_angstrom": [10.5, 10.5, 30.0], "elements": "Si O O O O O O O O O Si O Si O O Si Si Si O O O O Si O O O O O Si O O Si O O O Si Si O O O O O O O O Si O Si O O Si Si Si O Si Si Si Si O O Si O O Si O O O Si O O Si O O O Hf Hf Hf O O Hf Hf O O O O Hf O O O Hf O O Hf O O O Hf O O Hf Hf Hf O Hf O O O O Hf O Hf O O O Hf Hf O O O O Hf O Hf O Hf O O O O Hf O O O O O O O Hf O O O O Hf Hf O O O O P O O O O O O O O O P Ge O P P P Ge O O O O O P", "tags": "101111111000101100001001001001001111110001001000101111111000110011000111211211111111222211121212121221211221222221112122212122121222112111211222111111111111111111111111111", "positions_angstrom": [[6.889, 4.149, 11.176], [1.604, 3.578, 8.627], [9.156, 1.676, 9.363], [10.339, 3.561, 10.632], [7.644, 5.426, 11.779], [8.109, 9.966, 10.149], [6.928, 10.202, 12.804], [6.2, 4.581, 9.775], [5.642, 9.378, 10.588], [5.848, 6.997, 8.99], [1.526, 3.075, 7.094], [8.261, 9.441, 5.363], [9.326, 2.33, 10.807], [1.726, 1.472, 7.029], [9.904, 6.78, 11.837], [0.67, 7.721, 11.632], [8.939, 3.014, 6.009], [4.393, 4.19, 7.036], [9.164, 0.213, 7.486], [5.529, 4.785, 5.978], [4.046, 0.859, 10.632], [5.599, 0.946, 6.191], [9.341, 0.075, 5.868], [0.27, 9.163, 12.289], [7.541, 5.536, 7.547], [2.897, 3.779, 6.43], [4.81, 10.123, 14.856], [0.413, 10.182, 5.606], [8.28, 0.438, 8.806], [2.073, 7.149, 12.252], [4.138, 5.215, 8.269], [7.196, 8.347, 5.995], [1.833, 5.2, 10.681], [7.55, 7.988, 11.793], [0.919, 10.534, 10.121], [0.59, 0.139, 11.72], [1.575, 9.217, 9.428], [5.603, 3.729, 12.007], [1.435, 9.415, 7.846], [3.192, 10.084, 5.958], [8.231, 4.339, 5.306], [9.897, 1.227, 11.868], [5.116, 2.912, 7.732], [6.744, 0.899, 8.521], [8.461, 6.766, 9.662], [7.1, 5.345, 5.988], [7.702, 2.66, 7.033], [7.386, 6.855, 8.491], [3.094, 9.019, 9.96], [7.171, 6.848, 5.307], [1.372, 3.751, 10.198], [5.041, 5.702, 9.507], [3.075, 1.546, 11.734], [7.862, 2.875, 11.199], [4.377, 9.989, 9.811], [8.418, 6.734, 11.282], [7.07, 9.444, 11.331], [1.708, 10.411, 6.59], [7.702, 8.119, 7.524], [9.097, 1.572, 5.217], [4.461, 3.686, 13.094], [3.841, 2.208, 13.005], [4.488, 10.1, 8.187], [6.295, 1.896, 7.33], [0.81, 7.928, 10.012], [1.981, 0.584, 12.414], [5.653, 8.899, 6.013], [4.717, 10.113, 6.578], [10.487, 3.394, 6.52], [2.335, 2.723, 10.952], [2.882, 5.853, 11.709], [4.217, 6.137, 10.821], [4.699, 7.097, 24.428], [0.756, 9.933, 18.777], [7.058, 5.457, 20.262], [6.138, 10.6, 22.902], [1.962, 3.819, 17.684], [5.264, 5.477, 19.525], [7.153, 9.702, 15.956], [10.516, 1.67, 19.967], [1.937, 8.825, 20.081], [4.046, 3.464, 17.772], [0.33, 3.548, 20.823], [2.018, 5.652, 16.713], [2.257, 7.099, 24.377], [0.887, 3.6, 22.896], [9.95, 10.599, 24.428], [5.023, 1.85, 22.61], [6.409, 7.477, 20.728], [8.607, 3.563, 17.589], [8.946, 10.69, 20.444], [10.272, 8.85, 22.614], [5.098, 8.849, 19.689], [5.024, 8.848, 22.615], [3.66, 7.558, 20.228], [10.273, 5.35, 22.612], [7.16, 1.63, 20.063], [2.257, 3.6, 24.37], [1.384, 2.721, 16.016], [8.803, 5.348, 24.005], [6.14, 3.599, 22.907], [10.439, 5.508, 19.764], [9.95, 7.099, 24.428], [8.204, 8.774, 20.462], [3.609, 10.1, 20.198], [5.023, 5.348, 22.614], [2.299, 1.847, 22.415], [8.418, 5.061, 18.905], [0.888, 7.1, 22.902], [2.257, 10.603, 24.375], [3.551, 5.347, 24.003], [7.508, 3.602, 24.384], [7.551, 5.345, 22.421], [6.661, 3.527, 20.872], [3.555, 5.411, 20.498], [0.869, 9.626, 16.848], [7.551, 1.855, 22.421], [1.865, 2.106, 19.036], [7.55, 8.849, 22.42], [4.698, 10.598, 24.426], [3.551, 1.848, 24.0], [8.8, 2.439, 19.322], [6.137, 7.098, 22.904], [0.988, 7.14, 20.764], [3.552, 8.848, 24.004], [7.508, 10.603, 24.375], [6.351, 10.265, 20.695], [2.301, 5.351, 22.416], [7.41, 11.127, 18.045], [8.802, 8.849, 24.004], [9.951, 3.598, 24.425], [10.272, 1.849, 22.61], [4.896, 9.243, 17.758], [10.183, 4.838, 13.411], [4.698, 3.597, 24.429], [10.562, 3.958, 18.22], [7.866, 3.866, 13.91], [3.131, 1.631, 20.481], [7.508, 7.1, 24.377], [3.699, 3.475, 20.862], [1.258, 10.793, 20.917], [2.3, 8.849, 22.42], [0.888, 10.599, 22.9], [8.803, 1.849, 24.005], [9.925, 2.557, 14.418], [2.649, 10.512, 16.64], [7.043, 3.508, 16.194], [5.348, 3.777, 14.488], [7.843, 9.832, 17.403], [0.432, 10.97, 15.272], [2.128, 7.934, 18.014], [9.292, 9.616, 17.08], [3.394, 4.885, 12.934], [8.926, 6.92, 20.466], [2.042, 5.12, 19.3], [6.82, 1.704, 14.436], [0.854, 7.78, 15.986], [9.64, 1.915, 16.809], [9.44, 4.101, 14.406], [4.326, 10.351, 16.565], [9.366, 4.545, 15.848], [6.752, 3.19, 14.786], [0.148, 1.894, 15.661], [1.294, 6.91, 17.181], [6.468, 10.459, 14.474], [0.068, 6.601, 18.053], [6.525, 2.997, 18.384], [5.116, 1.477, 16.808], [7.429, 8.726, 18.464], [4.914, 1.594, 19.308], [5.138, 2.449, 18.024]]}, "run_times": ["melt and quench of 2 cells with the learned potential PET-MAD, 64 runs (171 atoms): 2,592 to 8,457 s each on 4 vCPUs (AMD EPYC, Intel Xeon).", "r²SCAN relaxation, 127 runs (171 atoms): 116 to 1,870 s each on 16 vCPUs (AMD EPYC, Intel Xeon).", "HSE06 single point, 4 runs (171 atoms): 499 to 594 s each on 16 vCPUs (AMD EPYC)."]}